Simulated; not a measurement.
{"formula": "Y3Sn2Si2", "space_group": "C2/m", "property": "relaxed structure and formation energy", "method": {"name": "r²SCAN", "program": "dft", "known_error": "On alloys and other crystals with few anions or none in our tests, it missed measured formation enthalpies by 0.05 eV per atom and volumes by 1.5% on average. Its competing phases and elements may have used any of our builds. Put on one zero, their energies agreed within 0.13 meV per atom in nine of ten, but about one magnetic run in fifty ended in another state."}, "notes": ["A learned potential took the relaxation's first steps, and DFT finished it. No distortion of lower symmetry was looked for, except any that an order of spins or orbitals brings, so the crystal may be unstable against one.", "The values with spin–orbit coupling rest on a further run, with no atom moved. All the others leave it out.", "The hull is built from a list of measured and predicted phases of these elements, in the same method. Most of those were relaxed by a learned potential and then loosely by DFT, which in a few left the potential's cell as it was.", "In our tests the cohesive energies of 22 transition metals missed by 0.4 eV per atom on average, and a compound carries its elements' errors in proportion.", "The states at the Fermi level are averaged over about 0.1 eV.", "A label such as Y1 counts that element's sites, in the structure's order.", "The formation energy is relative to hcp Y (ferromagnetic in r²SCAN, unlike the real metal; the moments lower that metal by about 40 meV per Y atom), grey Sn and diamond Si.", "Our list of phases has no other structure of this formula, so none was compared.", "r²SCAN puts grey tin, the reference for Sn, about 0.1 eV per atom too far below white tin, the metal (against the real difference in Mehl et al., arXiv:2010.07168). So a metal's formation energy can be about 0.1 eV too high for each Sn atom, as our fit to measured intermetallics also finds, with a wide scatter. That changes its energy above the hull only where elemental Sn is a competing phase."], "structure": {"cell": {"a": 11.108, "b": 4.275, "c": 7.811, "beta": 115.39}, "sites": [["Y", "2a", 0, 0, 0], ["Y", "4i", 0.1802, 0, 0.6537], ["Sn", "4i", 0.4571, 0, 0.6678], ["Si", "4i", 0.2935, 0, 0.0699]], "relaxed_in": "r²SCAN", "before_relaxation": {"source": "a calculated one from the Alexandria database", "space_group": "C2/m", "cell": {"a": 11.096, "b": 4.313, "c": 7.783, "beta": 115.07}, "sites": [["Y", "2a", 0, 0, 0], ["Y", "4i", 0.1803, 0, 0.6543], ["Sn", "4i", 0.4573, 0, 0.6672], ["Si", "4i", 0.2929, 0, 0.0677]]}}, "values": {"formation_energy_eV_per_atom": -0.72, "energy_above_hull_meV_per_atom": 69, "cohesive_energy_eV_per_atom": 4.75, "band_gap_eV": 0.0, "states_at_fermi_level_per_eV_per_atom": 0.44, "unenhanced_sommerfeld_coefficient_mJ_per_K2_per_mol_of_atoms": 1.03, "density_g_per_cm3": 5.55, "volume_Å3_per_atom": 23.94, "magnetic_order": "none", "formation_energy_with_spin_orbit_eV_per_atom": -0.721, "band_gap_with_spin_orbit_eV": 0.0, "states_at_fermi_level_with_spin_orbit_per_eV_per_atom": 0.44, "dimensions_of_bonding": 3, "is_polar": false, "nearest_neighbours_Å": {"Si–Si": 2.41, "Sn–Si": 2.65, "Y–Si": 2.94}, "neighbours": {"Y1": "6 Si (2 at 3.07 and 4 at 3.35 Å) and 4 Sn at 3.24 Å", "Y2": "3 Si (1 at 2.94 and 2 at 2.96 Å), 5 Sn (1 at 3.03, 2 at 3.15 and 2 at 3.31 Å) and 1 Y at 3.68 Å", "Sn": "1 Si at 2.65 Å, 7 Y at 3.03 to 3.31 Å and 1 Sn at 3.15 Å", "Si": "2 Si at 2.41 Å, 1 Sn at 2.65 Å and 6 Y at 2.94 to 3.35 Å"}, "lowest_mixture_of_other_formulas": [{"formula": "YSi", "space_group": "Cmcm", "share_of_atoms": 0.571, "formation_energy_eV_per_atom": -0.9, "structure_is_from": "the Materials Project"}, {"formula": "YSn2", "space_group": "Cmcm", "share_of_atoms": 0.429, "formation_energy_eV_per_atom": -0.639, "structure_is_from": "the Materials Project"}], "energy_above_that_mixture_meV_per_atom": 69}, "notes_on_the_results": {"notes": ["No lower state came from starting with parallel spins."]}, "run_times": {"relaxation_and_ground_state": ["The learned potential PET-MAD, first guess at the structure, which DFT may not use (7 atoms): 22 s on 4 vCPUs (AMD EPYC).", "r²SCAN single point, 4 runs (7 atoms): from 9 s (192 k-points, light settings) to 19 s (192 k-points, spin-polarised, light settings) on 4 vCPUs (Intel Xeon), summing to 59 s.", "r²SCAN single point (7 atoms, 525 k-points): 23 s on 16 vCPUs (Intel Xeon).", "r²SCAN relaxation (7 atoms, 240 k-points, 7 steps): 22 s on 16 vCPUs (Intel Xeon).", "r²SCAN single point with band energies (7 atoms, 288 k-points, bands at 386 k-points): 20 s on 16 vCPUs (Intel Xeon).", "r²SCAN single point with density of states (7 atoms, 108 k-points, 864-point k-mesh for the density of states): 5 s on 16 vCPUs (AMD EPYC).", "r²SCAN+SOC single point with density of states (7 atoms, 108 k-points, 864-point k-mesh for the density of states): 22 s on 16 vCPUs (Intel Xeon).", "Together these used 30 vCPU-minutes."]}}